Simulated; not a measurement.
{"formula": "Cs4NaPa3Se8", "space_group": "R-3m", "property": "orbital make-up of the electronic states", "method": {"name": "r²SCAN+rVV10, with Löwdin's projections of the states", "program": "our DFT code", "known_error": "In our tests on 61 crystals, our DFT code and VASP agreed within 0.05 eV on a centre and 1 point on a share nine times in ten, but another choice of orbitals often changes a share by 10 to 60% of itself, and typically moves a centre by 0.1 eV, or by 0.3 for an early metal's d and 0.7 for a metal's p."}, "notes": ["Our DFT code projects the states on free atoms' orbitals, made orthogonal by Löwdin's method, and our own script averages over energy, so counts and shares are approximate.", "A shell's centre is the mean energy of the middle 80% of its filled states, over all its element's atoms, and its marks are the means around their 10% and 90% points. Its count includes its share of the bonds, so a formally empty shell has one too.", "Energies are from the valence-band top, and states are counted down to −12 eV, or −17 for Cs 5p, Pa 6d and Se 4p. A shell may have gaps between its marks, so its centre is a mean and needn't be a level. Weight in a distant band can pull a mark far out, and the centre too.", "In reality the 5f states of Pa are much changed by spin–orbit coupling and by correlation, which are left out, so their figures are only a rough guide.", "The shares of the highest filled and the lowest empty state are means over any states that are degenerate with them. Those within 0.3 eV can differ, since a flatter band nearby can outweigh that state.", "The rest of the states lies in shells that aren't named, such as most elements' outer s, or in no orbital, as between the atoms. Most metals' empty p shells aren't projected on, so their neighbours' counts and shares take in part of that weight.", "The empty d shell of Cs isn't projected on, so the other atoms' shares take in part of that weight.", "The d shell of Pa is wide enough to take in part of the neighbours' states, so its weight in the filled states can be too high.", "These states are calculated without spin–orbit coupling, which would split Cs 5p and Se 4p.", "The remaining notes are on the crystal's structure and ground state.", "Few compounds of Pa have been made, so a missing competing phase is likelier than usual.", "A partly filled 5f shell has several states in r²SCAN, and a calculation can end in one that is up to 0.1 eV per atom above the lowest, with another gap and another ranking of the magnetic orders.", "r²SCAN puts the filled 5f levels of protactinium too high and the empty ones too low, so the real gap may be much wider than r²SCAN's.", "r²SCAN+rVV10 can choose the wrong magnetic order, or give one to a crystal that really has none."], "caution": "The crystal's structure or ground state is in some doubt; see the notes after the results.", "values": {"filled_shells": {"Cs 5p": {"electrons_per_atom": 6.0, "centre_eV": -10.22, "lower_mark_eV": -10.7, "upper_mark_eV": -9.8}, "Pa 6d": {"electrons_per_atom": 2.3, "centre_eV": null, "lower_mark_eV": null, "upper_mark_eV": -2.5}, "Pa 5f": {"electrons_per_atom": 1.8, "centre_eV": -1.06, "lower_mark_eV": -3.2, "upper_mark_eV": 0.0}, "Se 4p": {"electrons_per_atom": 4.7, "centre_eV": -3.36, "lower_mark_eV": -4.5, "upper_mark_eV": -2.4}}, "shares_within_0.3_eV_of_the_valence_band_top_percent": {"Pa 5f": 79, "Pa 6d": 14, "Se 4p": 3, "the rest": 4}, "shares_within_0.3_eV_of_the_conduction_band_bottom_percent": {"Pa 5f": 53, "Pa 6d": 30, "Se 4p": 5, "the rest": 12}, "shares_of_the_highest_filled_state_percent": {"Pa 5f": 79, "Pa 6d": 15, "Se 4p": 3, "the rest": 3}, "shares_of_the_lowest_empty_state_percent": {"Pa 6d": 60, "Pa 5f": 6, "Se 4p": 6, "the rest": 28}}, "structure": {"cell": {"a": 8.609, "c": 24.966}, "sites": [["Cs", "3a", 0, 0, 0], ["Cs", "9e", 0.5, 0, 0], ["Na", "3b", 0, 0, 0.5], ["Pa", "9d", 0.5, 0, 0.5], ["Se", "6c", 0, 0, 0.2305], ["Se", "18h", 0.1594, 0.8406, 0.104]], "relaxed_in": "r²SCAN+rVV10", "starting_structure": "a calculated one from the Alexandria database"}, "ground_state": {"method": "r²SCAN+rVV10", "program": "our DFT code", "energy_above_hull_meV_per_atom": 6, "magnetic_order": "antiferromagnetic"}, "notes_on_the_results": {"notes": ["Part of Pa 6d lies far down, among the s bands, which pull its lower mark down to −13.5 eV, and can pull its centre too, which comes out at −4.93 eV, so neither is given as a value.", "The highest energy at which Cs 5p holds most of the states is −9.67 eV, and the next band begins 4.55 eV above that.", "The remaining notes are on the crystal's structure and ground state.", "The ground state's moments on protactinium are the spins alone, without the orbital moments that spin–orbit coupling brings. The real moments on protactinium, and their order, may be quite different, or they may vanish.", "In its magnetic order, a distortion strains the crystal by up to 0.5% and shifts atoms by up to 0.05 Å, which is averaged out in the structure that is given.", "The ground state's band edges weren't searched for again with spin–orbit coupling, so its gap with that may be too wide."]}, "run_times": {"this_property": ["Our DFT code, r²SCAN+rVV10 single point with density of states (32 atoms, 36 k-points, 210-point k-mesh for the density of states, spin-polarised): 11 min on 16 vCPUs (Intel Xeon)."]}}